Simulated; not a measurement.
{"formula": "Nb2V2W3", "space_group": "C2/m", "property": "plasma frequency and Fermi velocity", "method": {"name": "r²SCAN", "program": "The DFT code and BoltzTraP2 26.3.1", "known_error": "In our tests on 28 metals, its plasma frequencies missed the measured ones by 13% in the median and were mostly too high, most of all in the magnets Fe and FeSn, at 1.7 and 2.6 times the measured."}, "notes": ["BoltzTraP2 interpolated the bands from 11753 irreducible k-points. The sums over the Fermi surface are at 300 K, without spin–orbit coupling. The plasma frequency is Drude's, unscreened. All electrons are taken to have one mean free path λ, which isn't calculated. Correlations that make electrons heavier are left out.", "These are the figures of the magnetic order that is given, and can change much with that order."], "caution": "The crystal's structure or ground state is in some doubt; see the notes after the results.", "structure": {"cell": {"a": 18.168, "b": 4.433, "c": 2.75, "beta": 95.54}, "sites": [["Nb", "4i", 0.1399, 0, 0.4241], ["V", "4i", 0.4321, 0, 0.2855], ["W", "2a", 0, 0, 0], ["W", "4i", 0.2866, 0, 0.8606]], "relaxed_in": "r²SCAN", "starting_structure": "a calculated one from the Alexandria database"}, "values": {"plasma_frequency_eV": 5.59, "rms_fermi_velocity_1e5_m_per_s": 5.02, "resistivity_times_mean_free_path_1e-16_ohm_m2": 9.0, "lowest_plasma_frequency_eV": 4.92, "highest_plasma_frequency_eV": 6.25, "resistivity_times_mean_free_path_along_best_axis_1e-16_ohm_m2": 7.48, "resistivity_times_mean_free_path_along_worst_axis_1e-16_ohm_m2": 11.0, "spin_polarisation_of_current_percent": 20}, "ground_state": {"method": "r²SCAN", "program": "dft", "energy_above_hull_meV_per_atom": 68, "magnetic_order": "ferromagnetic", "kind_of_order_is_decided_in_this_method": false}, "notes_on_the_results": {"notes": ["The plasma frequency is 6.25 eV at 2° from c, 5.52 along b and 4.92 at 2° from the normal to the bc plane, with a root mean square of 5.59.", "The resistivity times λ is 7.48 × 10⁻¹⁶ Ω m² at 2° from c, 9.20 along b and 11.0 at 2° from the normal to the bc plane, with a harmonic mean of 9.00.", "The mean plasma frequency is 4.34 eV for the majority spin and 3.52 eV for the minority spin, which add in squares. In these sums the two spins have 0.28 and 0.47 states per eV and atom, with root-mean-square velocities of 6.38 and 3.99 × 10⁵ m/s. With one relaxation time, the current's spin polarisation is 20%, in favour of the majority spin.", "The remaining notes are on the crystal's structure and ground state.", "The magnetic order is undecided, since the lowest states are too close to rank with confidence. DFT often gives a metal weak moments that the real one lacks, so this one's may not be real."]}, "run_times": {"this_property": ["r²SCAN single point with band energies, 27 runs (7 atoms, 864 k-points, spin-polarised): from 21 s to 70 s (both of those: bands at 839 k-points) on 16 vCPUs, summing to 18 min.", "BoltzTraP2, band interpolation and Boltzmann transport, 3 runs (7 atoms): from 20 s (14 bands, 190 irreducible k-points) to 31 s (15 bands, 1,353 irreducible k-points) on 4 vCPUs (AMD EPYC), summing to 77 s.", "BoltzTraP2, band interpolation and Boltzmann transport, 2 runs (7 atoms, 15 bands): 52 s (3,892 irreducible k-points) and 6.6 min (11,753 irreducible k-points) on 32 vCPUs.", "Together these used 8.9 vCPU-hours."]}}